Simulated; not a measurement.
{"formula": "Nb2Pt9Ga", "space_group": "P4/mmm", "property": "plasma frequency and Fermi velocity", "method": {"name": "r²SCAN", "program": "The DFT code and BoltzTraP2 26.3.1", "known_error": "In our tests on 28 metals, its plasma frequencies missed the measured ones by 13% in the median and were mostly too high, most of all in the magnets Fe and FeSn, at 1.7 and 2.6 times the measured."}, "notes": ["BoltzTraP2 interpolated the bands from 4800 irreducible k-points. The sums over the Fermi surface are at 300 K, without spin–orbit coupling. The plasma frequency is Drude's, unscreened. All electrons are taken to have one mean free path λ, which isn't calculated. Correlations that make electrons heavier are left out."], "values": {"plasma_frequency_eV": 2.44, "rms_fermi_velocity_1e5_m_per_s": 2.28, "resistivity_times_mean_free_path_1e-16_ohm_m2": 21.1, "lowest_plasma_frequency_eV": 1.77, "highest_plasma_frequency_eV": 2.71, "resistivity_times_mean_free_path_along_best_axis_1e-16_ohm_m2": 16.7, "resistivity_times_mean_free_path_along_worst_axis_1e-16_ohm_m2": 44.7}, "structure": {"cell": {"a": 3.951, "c": 11.894}, "sites": [["Nb", "2g", 0, 0, 0.3279], ["Pt", "1c", 0.5, 0.5, 0], ["Pt", "2e", 0, 0.5, 0.5], ["Pt", "2h", 0.5, 0.5, 0.334], ["Pt", "4i", 0, 0.5, 0.1685], ["Ga", "1a", 0, 0, 0]], "relaxed_in": "r²SCAN", "starting_structure": "a calculated one from the Alexandria database"}, "ground_state": {"method": "r²SCAN", "program": "dft", "energy_above_hull_meV_per_atom": 51, "magnetic_order": "none"}, "notes_on_the_results": {"notes": ["The plasma frequency is 2.71 eV in the ab plane and 1.77 along c, with a root mean square of 2.44. On their own k-mesh, these sums have 0.68 states per eV and atom at the Fermi level.", "The resistivity times λ is 16.7 × 10⁻¹⁶ Ω m² in the ab plane and 44.7 along c, with a harmonic mean of 21.1."]}, "run_times": {"this_property": ["r²SCAN single point with band energies (12 atoms, 256 k-points, bands at 56 k-points): 56 s on 4 vCPUs (Intel Xeon).", "r²SCAN single point with band energies, 16 runs (12 atoms, 256 k-points): from 12 s (bands at 126 k-points) to 35 s (bands at 800 k-points) on 16 vCPUs, summing to 6.3 min.", "BoltzTraP2, band interpolation and Boltzmann transport, 5 runs (12 atoms, 11 bands): from 3 s (300 irreducible k-points) to 26 s (1,800 irreducible k-points) on 4 vCPUs (AMD EPYC), summing to 43 s.", "BoltzTraP2, band interpolation and Boltzmann transport (12 atoms, 11 bands, 4,800 irreducible k-points): 1.8 min on 32 vCPUs (AMD EPYC).", "Together these used 2.7 vCPU-hours."]}}